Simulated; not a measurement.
{"formula": "TiN", "space_group": "Fm-3m", "property": "sound speeds, the Debye temperature, and rough estimates of the thermal conductivity", "method": {"name": "Christoffel's equation for sound, starting from the crystal as relaxed in vdW-DF2", "program": "VASP 6.6.1", "run_in": "vdW-DF2", "by_quantity": ["Debye temperature, longitudinal speed of sound, transverse speed of sound: vdW-DF2, from the elastic constants"], "in_general": "The elastic constants, from strained cells in the ground state's own method, give the speeds and the Debye temperature. Cahill's model gives the conductivity of a glass, and Slack's formula a rough one for the crystal, with no scattering calculated and the anharmonicity guessed from Poisson's ratio. In our test on 51 measured crystals, with r²SCAN's elastic constants, Slack's was typically off by a factor of 2.6, either way. The ground state's own program gives the stresses. Our own scripts fit the elastic constants to them, and apply the published formulas."}, "values": {"longitudinal_sound_speed_of_a_polycrystal_in_km/s": 9.58, "shear_sound_speed_of_a_polycrystal_in_km/s": 5.7, "Debye_mean_of_the_sound_speeds_in_km/s": 6.3, "highest_sound_speed_in_any_direction_in_km/s": 9.86, "lowest_sound_speed_in_any_direction_in_km/s": 5.48, "acoustic_impedance_of_a_polycrystal_in_MRayl": 48.6, "Debye_temperature_from_the_elastic_constants_in_K": 868, "least_lattice_thermal_conductivity_at_300_K_by_Cahill's_model_in_W/(m_K)": 1.64, "lattice_thermal_conductivity_at_300_K_by_Slack's_formula_in_W/(m_K)": null}, "structure": {"cell": {"a": 4.325}, "sites": [["Ti", "4a", 0, 0, 0], ["N", "4b", 0.5, 0.5, 0.5]], "relaxed_in": "vdW-DF2", "starting_structure": "a measured one from the Crystallography Open Database"}, "notes_on_the_results": {"notes": ["Sound, from the elastic constants by VASP's vdW-DF2: in a polycrystal 9.58 km/s lengthwise and 5.70 in shear, from a bulk modulus of 246 GPa, a shear modulus of 165 GPa and a density of 5.08 g/cm³. Its acoustic impedance is 48.6 MRayl.", "The three waves' speeds in km/s are 9.86, 5.48 and 5.48 along a. Over all directions they range from 5.48 to 9.86.", "Debye temperature: 868 K, from a mean speed of 6.30 km/s, which is over the single crystal's directions and weights the slowest waves most.", "Cahill's model gives 1.64 W/(m K) at 300 K for the conductivity that its lattice would have as a glass, which is roughly the least that it could have.", "In vdW-DF2 it is a metal, whose electrons carry and scatter heat, so Slack's estimate is left out."]}, "run_times": {"this_calculation": ["The learned potential PET-OMat, finite-difference Hessian to precondition DFT's relaxation, 2 runs (2 atoms): 1 s each on 4 vCPUs (AMD EPYC).", "VASP, vdW-DF2 relaxation in a fixed cell for the elastic constants, 2 runs (2 atoms, 27×27×27 k-mesh, 1 step): 2.2 to 2.3 min each on 16 vCPUs.", "Together these used 72 vCPU-minutes."]}}